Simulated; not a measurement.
{"what": "The passage of one Cd atom through graphene with a six-atom hole (one ring).", "series": ["Metals through graphene with a six-atom hole (one ring) (the metal changes)", "Cd through openings in graphene (the opening changes)", "Cd through sheets with a six-atom hole (one ring) (the sheet changes)"], "method": "Plane-wave PAW DFT in our DFT code, with a smooth cutoff about 390 eV, Gaussian smearing of 0.05 eV, a dipole correction and a search for lower electronic states at each minimum and top. Structures, and every value that names no other method, are from r²SCAN+rVV10 on a shifted 2×2 k-mesh, at its own lattice constant. The values of HSE06+rVV10, rev-vdW-DF2, RPBE are single points at those structures, and not their own minima or saddles. HSE06's rVV10 has our DFT code's own fitted damping. RPBE has no dispersion. Each value under energies includes the change that r²SCAN+rVV10 gave on a shifted 4×4 k-mesh. The periodic cell is neutral, with one guest, and the sheet free-standing, with no substrate, metal film or field. Energies are static, with no zero-point or thermal terms, and with collinear spin and no spin–orbit coupling.", "search": "The learned potential PET-MAD-S 1.6 proposed the structures: it dropped the atom on up to ten spots of each face (or of one, where they're alike) and put it at 16 random places in the sheet, all within 3.4 Å of the defect's middle. The minima and tops given here were then relaxed in r²SCAN+rVV10, with every atom free and the cell fixed, the tops by a climbing elastic band. The atom was also dropped into the widest channel in r²SCAN+rVV10 itself. The path is the lowest over all those hops, which may be joined through copies by symmetry. Hops that looked far lower than the highest weren't climbed. No path was tried on which the atom stays behind in place of one of the sheet's, so a lower route may exist.", "lab_check": "The barriers are unchecked, as we found no measured one for a metal's passage through a known opening. Against related measurements, mostly on supported sheets or bulk crystals, r²SCAN+rVV10 missed two of our marks. Taking a top under the free atom's energy plus 0.3 eV as passable, it gave 4 of 5 reported outcomes (3 of them inferred with DFT's help), but not the only one that was blocked, Au at bilayer silica. For K on graphene it gave a binding 46% (0.46 eV) stronger, and a height just over 7% lower, than those on graphite, against marks of 25% and 7%. It met our marks on 6 bond lengths in graphene's holes (1.2% off on average; 4 are EXAFS fits of N-doped carbon powders) and on adatoms' sites and magnetism (5 of 6 right, but not Co's site).", "known_errors": "The search can miss a lower path or minimum. A second one, with other random starts and twice the effort, moved 5 of 58 random cases' barriers by over 0.1 eV: one down by 0.4 eV (53%), and four up by 8 to 14%. Another learned potential led DFT to a barrier over 0.1 eV lower in 2 of 27 (by 4 to 5%), and to such a deeper minimum in 1 of 28 (by 7% of its binding). Cells about twice as large moved 10 barriers by 0.05 eV on average (1.5% of their mean, but 45% of the smallest), and their binding energies by up to 7%, though the cases that depend most on the k-mesh weren't among them. In 4 cases VASP, on the same structures, differed by up to 0.02 eV in the barrier (at most 8%) and up to 0.13 eV in the binding energy (29% of that one).", "definitions": "A minimum counts if the guest has pulled none of the sheet's atoms from its place and lies within 4.2 Å of the defect's axis, or else only where no other was found. A landing is the lowest such one that an atom dropped from that side relaxed into, which can lie within the sheet, or at which the proposed paths stopped at over 0.5 Å from the middle on that side, if the way from there has the same top. A barrier is the path's top over that landing, so it leaves out the energy to get away again afterwards. The binding energy is the free atom's and the empty sheet's, less that of the deepest minimum that counts, which needn't lie on the path. A height is over the sheet's middle plane, as that lies about the atom. The solid metal is hcp Cd.", "empty_sheet": {"cell": "C66", "unstrained_lattice_constant_A": 2.455, "faces_are_alike": true, "widest_straight_channel_radius_to_the_nuclei_A": 2.92, "buckling_A": 0.0, "cell_moment_muB": {"r²SCAN+rVV10": 0.0, "HSE06+rVV10": 0.0, "rev-vdW-DF2": 0.0, "RPBE": 0.0}, "work_function_of_the_upper_face_eV": 4.36, "about": "This is the lowest form that was found from starts near the plain cut. One whose atoms have hopped to other sites could be lower.", "largest_move_as_the_opening_relaxed_A": 0.09}, "free_atom_moment_muB": {"r²SCAN+rVV10": 0.0, "HSE06+rVV10": 0.0, "rev-vdW-DF2": 0.0, "RPBE": 0.0}, "outcome": "From above the atom relaxes as far as it does from below, so no barrier was found on the way in. What holds it back is the depth of its minimum. In r²SCAN+rVV10 the opening holds the atom 3.1 eV more tightly than the perfect sheet does, so getting away costs more than passing.", "energies": {"barrier_from_above_eV": {"r²SCAN+rVV10": 0.0}, "binding_energy_eV": {"r²SCAN+rVV10": 3.24, "HSE06+rVV10": 3.31, "rev-vdW-DF2": 3.45, "RPBE": 2.85}, "deepest_minimum_over_the_solid_metal_eV": {"r²SCAN+rVV10": -1.91}, "deepest_minimum_over_an_adatom_on_the_perfect_sheet_eV": {"r²SCAN+rVV10": -3.06, "HSE06+rVV10": -3.14, "rev-vdW-DF2": -3.31, "RPBE": -2.96}}, "agreement": {"binding_energy": "The 4 functionals span 0.60 eV (19% of r²SCAN+rVV10's value), and agree on the sign."}, "landing_from_above": {"height_A": -0.0, "nearest_neighbours_A": {"C": [2.2]}, "guest_hirshfeld_moment_muB": 0.12, "guest_bader_charge_e": 0.85, "largest_move_of_a_sheet_atom_A": 0.15, "cell_moment_muB": {"r²SCAN+rVV10": 0.0, "HSE06+rVV10": 0.0, "rev-vdW-DF2": 0.0, "RPBE": 0.0}, "work_function_of_the_upper_face_eV": 4.58}, "structures": {"about": "Cartesian positions in Å, from r²SCAN+rVV10, of the guest and of 24 of the sheet's atoms about its way.", "cell": [[14.728, 0.0, 0.0], [-7.364, 12.755, 0.0], [0.0, 0.0, 14.0]], "empty": ["C -1.22 3.55 0.00", "C 0.00 2.92 0.00", "C -1.23 4.97 0.00", "C 2.46 -2.83 0.00", "C 2.53 -1.46 0.00", "C 2.53 1.46 0.00", "C 3.68 0.71 0.00", "C 1.22 3.55 0.00", "C 2.46 2.83 0.00", "C 1.23 4.97 0.00", "C 3.68 -0.71 0.00", "C 4.92 1.42 0.00", "C 3.69 3.55 0.00", "C -4.92 1.42 0.00", "C -3.68 0.71 0.00", "C -2.46 -2.83 0.00", "C -1.22 -3.55 0.00", "C -3.68 -0.71 0.00", "C -2.53 -1.46 0.00", "C -2.53 1.46 0.00", "C -3.69 3.55 0.00", "C -2.46 2.83 0.00", "C 0.00 -2.92 0.00", "C 1.22 -3.55 0.00"], "landing_from_above": ["Cd 0.00 0.76 -0.01", "C -1.22 3.58 0.00", "C 0.00 2.96 0.00", "C -1.23 4.99 0.01", "C 2.45 -2.84 0.00", "C 2.51 -1.47 -0.01", "C 2.39 1.41 -0.01", "C 3.62 0.73 -0.02", "C 1.22 3.58 0.00", "C 2.44 2.82 -0.01", "C 1.23 4.99 0.00", "C 3.66 -0.71 -0.02", "C 4.88 1.42 -0.02", "C 3.67 3.53 -0.01", "C -4.88 1.42 0.00", "C -3.62 0.73 0.00", "C -2.45 -2.84 0.01", "C -1.22 -3.56 0.01", "C -3.66 -0.71 0.00", "C -2.51 -1.47 0.01", "C -2.39 1.41 0.00", "C -3.67 3.53 0.00", "C -2.44 2.82 0.00", "C 0.00 -2.94 0.01", "C 1.22 -3.56 0.01"]}, "run_times": ["relaxation with r²SCAN+rVV10 in our DFT code (2 atoms): 4 s on 8 vCPUs (AMD EPYC).", "starting structures, relaxed by the learned potential PET-MAD-S 1.6 (66 atoms): 50 s on 4 vCPUs (AMD EPYC).", "r²SCAN+rVV10 relaxations in our DFT code, with searches for lower electronic states, 24 runs (66 to 67 atoms): 80 to 609 s each on 16 vCPUs (AMD EPYC, Intel Xeon).", "a search for resting places and paths, by the learned potential PET-MAD-S 1.6 (67 atoms): 111 s on 8 vCPUs (AMD EPYC).", "single points in our DFT code, with searches for lower electronic states, by r²SCAN+rVV10, rev-vdW-DF2, RPBE, 3 runs (1 to 67 atoms): 16 to 396 s each on 16 vCPUs (AMD EPYC, Intel Xeon).", "HSE06+rVV10 single point in our DFT code, started from r²SCAN+rVV10's, with searches for lower electronic states, 2 runs (1 to 67 atoms): 13 to 27 s each on one H100.", "HSE06+rVV10 single point in our DFT code, started from r²SCAN+rVV10's, with searches for lower electronic states (66 atoms): 26 s on one H200.", "r²SCAN+rVV10 relaxation of the solid metal in our DFT code (2 atoms): 7 s on 8 vCPUs (AMD EPYC)."]}